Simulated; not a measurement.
{"property": "capture of carriers at a defect's level", "host": "diamond", "formula": "C", "space_group": "Fd-3m", "defect": "Na on a site of C", "symbol": "Na_C", "level": "(+1/0)", "method": "Every value is calculated by DFT, and not measured, in our plane-wave PAW DFT code. Each is under its method's name: the screened hybrid HSE06; DD-r²SCAN, which is r²SCAN with a share of 1/ε∞ = 0.173 of unscreened exact exchange; the middle-range hybrid HISS; or plain r²SCAN, whose gap is too narrow. The cell has 216 sites, on r²SCAN's lattice, with a shifted 2×2×2 k-mesh and smooth cutoffs centred on 390 eV (HSE06, DD-r²SCAN, HISS and r²SCAN). Each charge's start came from a search of many sites, shapes and spins in r²SCAN and HSE06. HSE06 relaxed those starts. To find two states that a downhill path joins, one charge's structure is then given the other charge and relaxed. Each method relaxed both states at those spins, and followed each along the line through the minima, with closed shells kept unpolarised. Lower electronic states were searched for at both minima's structures, and not at the other points. The points take a looser SCF tolerance than the default, which moved a test's energy by under 0.2 meV. Where the carrier leaves its orbital on the defect, the difference of the two curves is extended as a straight line. Levels have Kumagai and Oba's correction (Phys. Rev. B 89, 195205), and count from that method's own band edges. Cross-sections follow Alkauskas, Yan and Van de Walle (Phys. Rev. B 90, 075202), on each method's anharmonic curves. All take HSE06's electron–phonon coupling with the bands within 26 meV of the edge, uncorrected for the cell's charge, and a point charge's Sommerfeld factor at HSE06's harmonic mean mass. That analysis is by our own code. There is no spin–orbit coupling, dispersion term, vibrational entropy or narrowing of the gap by vibrations.", "lab_check": {"result": "This kind missed most of the marks that were set before it was compared with measurements. Only its levels passed. The figures are HSE06's, mostly for Si, Ge and GaN, and no gate oxide or silicon nitride was checked.", "levels": "Passed in HSE06 and DD-r²SCAN, and missed in the other two. 55 of 57 were found, and missed by 0.13 eV on average (10% of the gap), and by up to 0.67. DD-r²SCAN's missed by 0.13, HISS's by 0.18 and r²SCAN's by 0.28. Differences within a host missed by 0.14 eV, which is 90% of their mean size, though those over 0.2 eV had the right sign in 93% of pairs. The only three in oxides (Ga₂O₃ and ZnO) were all about 0.4 eV too shallow (34 to 71% of their depth). HSE06's gaps of GaN and AlN are 8% too narrow, and the other hybrids' 5 to 16% too wide. Oxides' gaps may be further off.", "relaxation_energies": "Missed. 20 were too large by 0.17 eV on average (53% of the measured mean), as an offset and not a factor, and the other hybrids' were larger still. In GaN about 0.07 eV of that comes from how the measured ones are defined. Changes within a host were good to 28%, and those over 0.1 eV had the right sign in 96% of pairs. Ten phonon energies were 37% too low, largely as they leave out the ions beyond the cell.", "light": "Missed. All 16 energies were too low, by 0.45 eV on average (17%; DD-r²SCAN's missed by 12% and HISS's by 11%) and by up to 1.3 in ZnO, though changes over 0.2 eV within a host all had the right sign. Ten widths in GaN were within 11% on average, but their order was unreliable.", "cross_sections": "Missed badly. 30 of 44 got a value. The 16 that release under three times their relaxation energy were off by a median factor of 10, and by up to 10⁵. The other 14 were off by a median factor of about 6,000, and by up to 10¹⁰ or more, nearly all too low, as were all 7 at attractive centres.", "barriers": "Missed. The cross-sections' own had a value for only 11, which missed by 0.02 eV on average, or as much as their size. Of the 16 classical barriers on the curves, 8 were under 0.1 eV, and the rest were 0.12 to 2.3 eV. So a high barrier or a small cross-section here doesn't show that the real capture is slow."}, "known_error": "A random sample, of 69 levels of 25 defects, was repeated in HSE06 in a cell about twice as large, at one k-point. In gaps over 2 eV the levels moved by 0.3% of the gap on average, the relaxation energies by 1.5% of their mean and the barriers by 5% of theirs. In narrower gaps those were 1.3%, 7% and 27%, the last mostly in a few cases. Cross-sections typically moved under twofold, but at worst by over 10⁵ (in Ge). By the later, fuller set of those repeats, about one in nine distances between the minima, and one in seven Huang–Rhys factors, moved by 10% or more. Searching 26 crossings in all coordinates changed their barriers by about 20% of their mean, and lowered 5 by over 0.1 eV. In a small cell, VASP's HSE06 repeated 172 sums of the two relaxation energies to 0.3% of their mean in the wider gaps, and to 0.5% in the narrower. In one more it ended in another electronic state, and was 55% higher. A barrier that rests on an extended curve is rough. Searching 47 defects again, with three times the random moves, found a state that was over 0.1 eV lower at 5 of their 154 stable charges (3%), all in oxides.", "definitions": "Q is the mass-weighted distance along the straight line from the higher charge's minimum (x = 0) to the lower's (x = 1). A charge's relaxation energy is its energy at the other's structure above its own minimum. Its phonon energy is from the cell's curvature along Q about that minimum, and its Huang–Rhys factor counts the phonons in its relaxation. A barrier on the curves is the least classical energy at which the two states meet, with the carrier at its band's edge. Tunnelling or a crossing off the line can make a real activation energy far lower, and a repulsive centre's field adds to it. Marcus's is (released − λ)²/4λ, for the mean relaxation energy λ, where the two are within twofold. A capture is inverted if it releases more than the final charge's relaxation energy. Light's energies are vertical ones, between the level and that band's edge. They're given where they lie in the gap and both charges keep the carrier on the defect, and don't show that it glows. A width is at half height, for a Gaussian. It takes one vibration along the line for all those in the cell, and so is narrower than they would give wherever soft and stiff ones both take part. A cross-section is for direct capture by many phonons alone, into one final structure, and is the coefficient over √(3kT/m), with the density-of-states mass. It leaves out capture through excited or hydrogen-like states, other vibrations, Auger capture and light, so a real one can be far larger. The carrier is taken to be in its band, though many oxides trap holes by themselves. A host's atom between the sites, with an empty site beside it, has sometimes just swung aside by about 1 Å, with its bonds whole. A small v is a vacancy.", "notes_with_values_in_HSE06_unless_they_name_another_method": ["Some of these results are doubtful; see the notes after them."], "band_gap_eV": {"HSE06": 5.29, "DD-r²SCAN": 5.59, "HISS": 6.02, "r²SCAN": 4.36}, "level_above_valence_band_eV": {"HSE06": 1.68, "DD-r²SCAN": 1.9, "HISS": 2.15, "r²SCAN": 1.2}, "distance_between_the_minima_u½Å": {"HSE06": 1.1, "DD-r²SCAN": 1.53, "HISS": 1.57, "r²SCAN": 1.08}, "longest_move_of_an_atom_Å": {"HSE06": 0.19, "DD-r²SCAN": 0.27, "HISS": 0.28, "r²SCAN": 0.19}, "states": [{"charge": 1, "net_spin_μB": 0, "structure_in_HSE06": "One Na lies on a 4-fold site of C, with 12 C at 1.92 to 2.56 Å. Only an atom's twelve nearest neighbours are counted, and others may be as near as the last.", "relaxation_energy_eV": {"HSE06": 0.16, "DD-r²SCAN": 0.28, "HISS": 0.33, "r²SCAN": 0.15}, "phonon_energy_meV": {"HSE06": 34, "DD-r²SCAN": 33, "HISS": 34, "r²SCAN": 33}, "Huang_Rhys_factor": {"HSE06": 4.8, "DD-r²SCAN": 8.6, "HISS": 9.6, "r²SCAN": 4.4}}, {"charge": 0, "net_spin_μB": 1, "structure_in_HSE06": "One Na lies on a 4-fold site of C, with 12 C at 1.86 to 2.65 Å. Only an atom's twelve nearest neighbours are counted, and others may be as near as the last.", "relaxation_energy_eV": {"HSE06": 0.13, "DD-r²SCAN": 0.19, "HISS": 0.24, "r²SCAN": 0.11}, "phonon_energy_meV": {"HSE06": 32, "DD-r²SCAN": 32, "HISS": 35, "r²SCAN": 30}, "Huang_Rhys_factor": {"HSE06": 4.1, "DD-r²SCAN": 5.9, "HISS": 6.9, "r²SCAN": 3.7}}], "electron_capture": {"reaction": "Na_C(+1) + e⁻ → Na_C(0)", "centre": "attractive", "energy_released_eV": {"HSE06": 3.62, "DD-r²SCAN": 3.69, "HISS": 3.87, "r²SCAN": 3.15}, "barrier_rests_on_an_extended_curve_in": "HSE06, DD-r²SCAN, HISS and r²SCAN", "barrier_on_the_curves_eV": {"HSE06": "over 2.5", "DD-r²SCAN": "over 2.5", "HISS": "over 2.5", "r²SCAN": "over 2.5"}, "Marcus's_barrier_eV": {"HSE06": "over 2.5", "DD-r²SCAN": "over 2.5", "HISS": "over 2.5", "r²SCAN": "over 2.5"}, "emitted_light_eV": {"HSE06": 3.49, "DD-r²SCAN": 3.5, "HISS": 3.62, "r²SCAN": 3.04}, "its_width_at_0_K_eV": {"HSE06": 0.13, "r²SCAN": 0.12}, "absorbed_light_that_frees_the_carrier_eV": {"HSE06": 3.78, "DD-r²SCAN": 3.97, "HISS": 4.19, "r²SCAN": 3.3}, "doubts_on_the_cross_section": "In HSE06 the capture releases over three times its relaxation energy, where one vibration gives far too little, and other routes usually take over. An attractive centre often captures much faster through its hydrogen-like states.", "direct_multiphonon_cross_section_at_300_K_cm²": {"HSE06": "under 1e-24", "DD-r²SCAN": "under 1e-24", "HISS": "under 1e-24", "r²SCAN": "under 1e-24"}, "in_HSE06": {"coupling_eV_per_u½Å": 0.0077, "coupling_taken_at": "Na_C(0)", "Sommerfeld_factor_at_300_K": 17.0}}, "hole_capture": {"reaction": "Na_C(0) + h⁺ → Na_C(+1)", "centre": "neutral", "energy_released_eV": {"HSE06": 1.68, "DD-r²SCAN": 1.9, "HISS": 2.15, "r²SCAN": 1.2}, "barrier_on_the_curves_eV": {"HSE06": "over 2.5", "DD-r²SCAN": "over 2.5", "HISS": "over 2.5", "r²SCAN": "over 2.5"}, "Marcus's_barrier_eV": {"HSE06": "over 2.5", "DD-r²SCAN": "over 2.5", "HISS": "over 2.5", "r²SCAN": 2.24}, "emitted_light_eV": {"HSE06": 1.52, "DD-r²SCAN": 1.61, "HISS": 1.83, "r²SCAN": 1.06}, "its_width_at_0_K_eV": {"HSE06": 0.18, "DD-r²SCAN": 0.22, "HISS": 0.24, "r²SCAN": 0.17}, "absorbed_light_that_frees_the_carrier_eV": {"HSE06": 1.81, "DD-r²SCAN": 2.09, "HISS": 2.39, "r²SCAN": 1.32}, "doubts_on_the_cross_section": "In HSE06 the capture releases over three times its relaxation energy, where one vibration gives far too little, and other routes usually take over.", "direct_multiphonon_cross_section_at_300_K_cm²": {"HSE06": "under 1e-24", "DD-r²SCAN": "under 1e-24", "HISS": "under 1e-24", "r²SCAN": "under 1e-24"}, "in_HSE06": {"coupling_eV_per_u½Å": 0.052, "coupling_taken_at": "Na_C(0)", "Sommerfeld_factor_at_300_K": 1.0}}, "agreement_between_methods": {"the_level_lies": {"in the gap's lower half": "HSE06, DD-r²SCAN, HISS and r²SCAN"}, "the_lower_barrier_on_the_curves_is": {"neither, within 0.05 eV or both too high": "HSE06, DD-r²SCAN, HISS and r²SCAN"}, "the_electron's_capture_is": {"inverted": "HSE06, DD-r²SCAN, HISS and r²SCAN"}, "the_hole's_capture_is": {"inverted": "HSE06, DD-r²SCAN, HISS and r²SCAN"}, "range_of_λ_among_the_hybrids_as_percent_of_its_mean": 62}, "atoms_in_HSE06": {"orbital_that_takes_the_carrier": "By Löwdin's projections at x = 0.5 and one k-point, which can make like atoms differ, it has 66% on C4 (mostly p), and 3% on the half of the atoms that is furthest from the defect.", "bonds_and_near_distances_that_change_most_Å_from_+1_to_0": ["C7–Na1 2.560 → 2.378", "C8–Na1 2.560 → 2.741", "C10–Na1 2.957 → 2.783", "C9–Na1 2.957 → 2.783", "C1–C4 3.13 → 3.00", "C3–C4 3.13 → 3.00", "C6–Na1 2.556 → 2.450", "C5–Na1 2.555 → 2.450"], "columns": "atom | place at x = 0, in Å from the defect's middle | move to x = 1, in Å | moments at x = 0 and 1, in μB", "nearest_atoms": ["Na1 | 0.00 0.00 0.00 | 0.14 -0.02 -0.13 | 0.00 0.05", "C1 | -1.11 -1.10 -1.11 | 0.00 0.01 0.03 | -0.47 0.41", "C2 | 1.11 1.10 -1.11 | 0.04 0.06 -0.04 | 0.47 -0.50", "C3 | 1.11 -1.10 1.11 | -0.03 0.01 0.01 | -0.47 0.41", "C4 | -1.11 1.10 1.11 | 0.07 -0.08 -0.07 | 0.47 0.26", "C5 | -0.01 -1.81 -1.81 | -0.01 0.00 0.01 | -0.04 0.03", "C6 | 1.81 -1.81 0.01 | -0.01 0.00 0.01 | -0.04 0.03", "C7 | 1.81 0.01 -1.81 | 0.01 0.01 -0.01 | 0.04 -0.04", "C8 | -1.81 0.01 1.81 | 0.01 0.00 -0.01 | 0.04 0.01", "C9 | 0.89 -0.89 -2.68 | -0.01 0.00 0.01 | 0.00 0.00", "C10 | 2.68 -0.89 -0.89 | -0.01 0.00 0.01 | 0.00 0.00"]}, "curves_in_HSE06": {"columns": "x | Q in u½Å | the cell's energy in eV above its own minimum, of Na_C(+1) | of Na_C(0). Brackets mark a point that the curve leaves out, as one charge's electrons are changing their state there or before it, and a dash one that wasn't obtained.", "points": ["-3.31 | -3.63 | 2.650 | (3.249)", "-2.58 | -2.82 | 1.445 | (1.970)", "-1.80 | -1.97 | 0.638 | (1.079)", "-0.92 | -1.01 | 0.153 | (0.472)", "0.00 | 0.00 | 0.000 | 0.130", "0.25 | 0.27 | 0.010 | 0.075", "0.50 | 0.55 | 0.041 | 0.034", "0.75 | 0.82 | 0.092 | 0.009", "1.00 | 1.10 | 0.162 | 0.000", "2.00 | 2.20 | 0.662 | 0.176", "2.80 | 3.07 | 1.360 | 0.657", "3.49 | 3.83 | 2.287 | 1.452", "4.15 | 4.55 | 3.553 | 2.655"]}, "host_crystal": {"primitive_cell_Å": ["0.0000 1.7799 -1.7799", "-1.7799 -1.7799 0.0000", "0.0000 1.7799 1.7799"], "supercell_matrix": [[-3, 0, 3], [-3, 0, -3], [-3, -6, -3]], "nearest_image_Å": 10.7, "means_over_directions_in_r²SCAN": {"optical_permittivity": 5.78, "static_permittivity": 5.78}, "masses_of_one_band_and_valley_in_HSE06": {"electron": {"density_of_states": 0.48, "harmonic_mean": 0.37}, "hole": {"density_of_states": 0.61, "harmonic_mean": 0.33}}}, "notes_on_the_results": {"notes_with_values_in_HSE06_unless_they_name_another_method": ["In the search for starts Na_C(+1) had another spin within 0.1 eV, so its spin is undecided.", "Na_C(+1) has opposed moments, and may be a broken-symmetry stand-in for its true spin state.", "This Na_C(0) lies 0.17 eV above the lowest that was found at that charge, which has a net spin of 3 μB against this one's 1. The level between the two charges' lowest states is at 1.50 eV from the valence band's edge.", "Na_C(0) has opposed moments, and may be a broken-symmetry stand-in for its true spin state.", "One carrier changes the net spin by only 1 μB, so no single capture joins the two charges' lowest states.", "In HSE06, DD-r²SCAN, HISS and r²SCAN Na_C(0) changes its electronic state on the way to the conduction band, probably as its remaining hole hops to the carrier's atom. Its curve is extended from before that change."]}, "run_times": ["HSE06 relaxation and search for lower electronic states in our DFT code, 4 runs (216 atoms): 25 to 49 s each on one H100.", "HSE06 in our DFT code: both charges' relaxations, the points of both curves, and the searches for lower electronic states (216 atoms): 243 s on one H100.", "HSE06 relaxation of the perfect supercell, and band edges in the primitive cell, in our DFT code (216 atoms): 9 s on one H200.", "HSE06 electron–phonon couplings with the band edges in our DFT code (216 atoms): 122 s on one H100.", "DD-r²SCAN in our DFT code: both charges' relaxations, the points of both curves, and the searches for lower electronic states (216 atoms): 283 s on one H100.", "DD-r²SCAN relaxation of the perfect supercell, and band edges in the primitive cell, in our DFT code (216 atoms): 15 s on one H200.", "HISS in our DFT code: both charges' relaxations, the points of both curves, and the searches for lower electronic states (216 atoms): 299 s on one H100.", "HISS relaxation of the perfect supercell, and band edges in the primitive cell, in our DFT code (216 atoms): 27 s on one H200.", "r²SCAN in our DFT code: both charges' relaxations, the points of both curves, and the searches for lower electronic states (216 atoms): 1,496 s on 32 vCPUs (AMD EPYC 9755).", "r²SCAN relaxation of the perfect supercell, and band edges in the primitive cell, in our DFT code (216 atoms): 27 s on 32 vCPUs (Intel Xeon)."]}